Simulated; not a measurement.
{"formula": "Ni4GeVO8", "space_group": "I-4m2", "property": "relaxed structure and formation energy", "method": {"name": "r²SCAN+U (U = 2.4 eV on Ni and 1 eV on V)", "program": "dft", "known_error": "On oxides and halides with a U in our tests, it missed measured formation enthalpies by 0.03 eV per atom and volumes by 1% on average. Its competing phases and elements may have used any of our builds. Put on one zero, their energies agreed within 0.13 meV per atom in nine of ten, but about one magnetic run in fifty ended in another state."}, "notes": ["A learned potential took the relaxation's first steps, and DFT finished it. No distortion of lower symmetry was looked for, except any that an order of spins or orbitals brings, so the crystal may be unstable against one.", "The hull is built from a list of measured and predicted phases of these elements, in the same method. Most of those were relaxed by a learned potential and then loosely by DFT, which in a few left the potential's cell as it was.", "The energies of the metals with a U, and of O₂, F₂ and Cl₂, each have a shift that is fitted to measured formation enthalpies.", "A label such as O1 counts that element's sites, in the structure's order.", "Our list of phases has no other structure of this formula, so none was compared.", "Its gap is called direct or indirect in the zone of the magnetic cell, which is twice as large as the crystal's primitive cell and folds its bands.", "In our tests on oxides, the gap in r²SCAN with a U missed measured ones by 0.5 eV on average, and was about as often too wide as too narrow.", "r²SCAN+U can choose the wrong magnetic order, or give one to a crystal that really has none.", "With a U, an order of the d orbitals can distort a crystal far more than it really does."], "caution": "Some of these results are doubtful; see the notes after them.", "values": {"formation_energy_eV_per_atom": -1.672, "energy_above_hull_meV_per_atom": 8, "band_gap_eV": 1.09, "gap_is_direct": false, "least_direct_gap_eV": 1.18, "density_g_per_cm3": 5.73, "volume_Å3_per_atom": 10.07, "magnetic_order": "antiferromagnetic", "kind_of_order_is_decided_in_this_method": false, "net_moment_μB_per_formula_unit": 0.0, "dimensions_of_bonding": 3, "is_polar": false, "nearest_neighbours_Å": {"Ge–O": 1.78, "V–O": 1.81, "Ni–O": 2.05}, "neighbours": {"Ni": "6 O (3 at 2.05, 2 at 2.07 and 1 at 2.08 Å) [NiO₆ octahedron]", "Ge": "4 O at 1.78 Å [GeO₄ tetrahedron]", "V": "4 O at 1.81 Å [VO₄ tetrahedron]", "O1": "1 Ge at 1.78 Å and 3 Ni (2 at 2.07 and 1 at 2.08 Å)", "O2": "1 V at 1.81 Å and 3 Ni at 2.05 Å"}, "shortest_distances_of_other_pairs_Å": {"Ni–Ni": 2.9, "Ni–V": 3.41, "Ni–Ge": 3.42, "Ge–V": 3.58}, "lowest_mixture_of_other_formulas": [{"formula": "Ni2GeO4", "space_group": "Fd-3m", "share_of_atoms": 0.5, "formation_energy_eV_per_atom": -1.587, "structure_is_from": "the Materials Project"}, {"formula": "NiO", "space_group": "Fm-3m", "share_of_atoms": 0.2, "formation_energy_eV_per_atom": -1.234, "structure_is_from": "the Materials Project"}, {"formula": "Ni3V2O8", "space_group": "Cmce", "share_of_atoms": 0.186, "formation_energy_eV_per_atom": -1.895, "structure_is_from": "the Materials Project"}, {"formula": "V3O5", "space_group": "P-1", "share_of_atoms": 0.114, "formation_energy_eV_per_atom": -2.519, "structure_is_from": "the Materials Project"}], "energy_above_that_mixture_meV_per_atom": 8}, "structure": {"cell": {"a": 5.819, "c": 8.326}, "sites": [["Ni", "8i", 0.249, 0, 0.3756], ["Ge", "2a", 0, 0, 0], ["V", "2c", 0, 0.5, 0.25], ["O", "8i", 0.2482, 0, 0.1257], ["O", "8i", 0.2491, 0, 0.6223]], "relaxed_in": "r²SCAN+U (U = 2.4 eV on Ni and 1 eV on V)", "before_relaxation": {"source": "a guess, made by putting other elements into another crystal's structure, and relaxing or resizing it with learned potentials", "space_group": "F-43m", "cell": {"a": 8.234}, "sites": [["Ni", "16e", 0.6237, 0.6237, 0.6237], ["Ge", "4a", 0, 0, 0], ["V", "4c", 0.25, 0.25, 0.25], ["O", "16e", 0.376, 0.376, 0.376], ["O", "16e", 0.8748, 0.8748, 0.8748]]}}, "notes_on_the_results": {"notes": ["The crystal's structure is within 0.1 Å of space group F-43m.", "The crystal's relaxation began in space group F-43m with 14 atoms in the primitive cell, and didn't keep that symmetry.", "Through its 6 O, Ni shares edges with 6 Ni, and corners with 3 Ge and 3 V. Through its 4 O, Ge shares corners with 12 Ni. Through its 4 O, V shares corners with 12 Ni.", "The formation energy is relative to Ni's fitted energy, diamond Ge, V's fitted energy and O₂'s fitted energy.", "The magnetic order is undecided, since the states that were compared may fill their orbitals differently.", "Occupations of the d shells' natural orbitals, out of 1 for each spin, with U = 2.4 eV on Ni and 1 eV on V: Ni, majority 1.00 × 3, 0.99 × 2 and minority 1.00, 0.99 × 2, 0.16, 0.14; V, majority 0.97, 0.28 × 3, 0.27 and minority 0.28 × 2, 0.23, 0.19, 0.16.", "The electrons with a U may settle in several states, and this is the lowest that a search found in this cell. The orbitals with a U have less symmetry than the starting structure, and the atoms were free to follow."]}, "run_times": {"relaxation_and_ground_state": ["The learned potential PET-OMat, first guess at the structure, which DFT may not use (14 atoms): 21 s on 4 vCPUs (AMD EPYC).", "r²SCAN+U single point (14 atoms, 4×4×4 k-mesh, spin-polarised): 21 s on 4 vCPUs (AMD EPYC).", "r²SCAN+U search for the lowest filling of the orbitals, 3 runs (spin-polarised, light settings): from 41 s (14 atoms, 16 k-points) to 94 s (28 atoms, 8 k-points) on 4 vCPUs (AMD EPYC), summing to 3.5 min.", "r²SCAN+U single point, 17 runs: from 11 s (14 atoms, 5×5×5 k-mesh, light settings) to 31 s (14 atoms, 5×5×5 k-mesh, spin-polarised, light settings) on 4 vCPUs (AMD EPYC), summing to 5.9 min.", "r²SCAN+U single point, 7 runs (spin-polarised): from 12 s to 59 s (both of those: 28 atoms, 64 k-points, light settings) on 16 vCPUs (AMD EPYC), summing to 2.7 min.", "r²SCAN+U relaxation (14 atoms, 5×5×5 k-mesh, spin-polarised, 5 steps): 35 s on 4 vCPUs (AMD EPYC).", "r²SCAN+U relaxation, 7 runs (spin-polarised): from 11 s (14 atoms, 5×5×5 k-mesh, 3 steps) to 52 s (28 atoms, 216 k-points, 2 steps) on 16 vCPUs (AMD EPYC), summing to 2.6 min.", "r²SCAN+U single point with band energies, 2 runs (28 atoms, 216 k-points, spin-polarised): 40 s (bands at 13 k-points) and 52 s (bands at 58 k-points) on 16 vCPUs (AMD EPYC).", "Together these used 2.5 vCPU-hours."]}}